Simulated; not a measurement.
{"formula": "Ca3Au", "space_group": "Cmcm", "property": "electric field gradients and quadrupole couplings", "method": {"name": "r²SCAN", "program": "dft", "known_error": "These runs use's own PAW data, which differ from the ground state's."}, "notes": ["The gradients are for atoms at rest. Vzz is the tensor's principal value of largest size. A coupling is the size of eQVzz/h, for the isotope's tabulated quadrupole moment Q (Stone, IAEA, INDC(NDS)-0833, 2021). A site's number counts its element's sites in the structure's order.", "Spin–orbit coupling is left out, which can move the gradients at and beside Au. In our tests it moved some heavy elements' by next to nothing, and Bi's in Bi₂Se₃ by over half."], "caution": "Some of these results are doubtful; see the notes after them.", "structure": {"cell": {"a": 4.127, "b": 13.222, "c": 9.678}, "sites": [["Ca", "4c", 0, 0.0753, 0.25], ["Ca", "8f", 0, 0.3531, 0.0651], ["Au", "4c", 0, 0.7439, 0.25]], "relaxed_in": "r²SCAN", "starting_structure": "a calculated one from the Alexandria database"}, "values": {"sites": {"Ca1": {"Vzz_1e21_V_per_m2": 2.23, "asymmetry": 0.21, "isotope": "43Ca", "quadrupole_coupling_size_MHz": 2.2, "highest_NQR_line_MHz": 0.47}, "Ca2": {"Vzz_1e21_V_per_m2": 0.84, "asymmetry": 0.13, "isotope": "43Ca", "quadrupole_coupling_size_MHz": 0.827, "highest_NQR_line_MHz": 0.177}, "Au": {"Vzz_1e21_V_per_m2": 10.8, "asymmetry": 0.27, "Vzz_axis": "along a", "isotope": "197Au", "quadrupole_coupling_size_MHz": 142, "highest_NQR_line_MHz": 72.1}}}, "ground_state": {"method": "r²SCAN", "program": "dft", "energy_above_hull_meV_per_atom": 10, "magnetic_order": null}, "notes_on_the_results": {"notes": ["By Löwdin's projections in the DFT code, Au's d orbitals hold 9.68 electrons, and dxy + dx²−y² − (dxz + dyz)/2 − dz² is 0.00, with z along the axis of Vzz. These counts move charge from anions to cations, so they compare only between sites with like neighbours, and to about 0.03 electron. A positive imbalance makes Vzz more positive, but uneven p orbitals, which aren't counted, often outweigh it.", "The gradient at Au is less sure than the known error says. Those of linear gold(I) were 11 to 38% too small, and those of square-planar gold(III) up to 1.9 mm/s off, most of all where the measured one is near zero.", "At Ca1 and Ca2, a coarser mesh of k-points may change the gradient by up to a quarter, or by 0.04 × 10²¹ V/m² where it is small.", "The remaining notes are on the crystal's structure and ground state.", "Another structure of this formula, a measured one (COD 1510066) in space group Pnma, lies 8 meV per atom below the crystal."]}, "run_times": {"this_property": ["r²SCAN single point with electric field gradients (8 atoms, 1,600 k-points): 2.8 min on 4 vCPUs (Intel Xeon).", "r²SCAN single point with electric field gradients on a coarser k-mesh as a check (8 atoms, 800 k-points): 54 s on 4 vCPUs (Intel Xeon).", "r²SCAN single point (8 atoms, 400 k-points): 28 s on 4 vCPUs (AMD EPYC).", "Together these used 16 vCPU-minutes."]}}